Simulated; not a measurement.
{"material": "Sb(0001) on Sr-ended SrMoO₃(001) (cubic perovskite structure)", "family": "metal films on metallic oxides", "design": {"metal": "Sb(0001)", "substrate": "SrMoO3(001):Sr"}, "interface": "Sb(0001) on Sr-ended SrMoO₃(001) (cubic perovskite structure)", "metal_structure": "α-arsenic", "model": "A clean film on a clean face, at 0 K. It is strained to a common cell with at least six of its atoms to a layer, and never to a smaller one or a multiple of that, even where the two lattices match, so it usually meets the face at many different sites. The work of adhesion is the work to part them, or twice the metal's surface energy if that is less. The contact angle follows from it by the Young–Dupré equation.", "method": "r²SCAN+rVV10 with PAW, in the DFT code. The learned potential PET-MAD searched for the face's reconstruction and the film's placing, and DFT relaxed the lowest that it found, with the ceramic's lower half held and the film's outer layers rigid. There is no dipole correction. Each material's crystal, the ceramic's surface energy and the metal's were calculated once beforehand, and aren't among this design's timed runs. The crystals are from the DFT code, and a surface energy whose method isn't given above is from the DFT code.", "check_against_measurements": {"summary": "No measurement of wetting was found for these crystals, so the values are unchecked. On insulating oxides and halides, the same method's changes were 0.73 J/m² off, against 0.84 for predicting none.", "properties": {}}, "known_limit": "There is no Hubbard U, and no spin unless the metal is a magnet, so the oxide's metal ions at the cut face may be poorly described.", "warnings": ["This face's ending names its highest atoms, or an ionic crystal's highest cation, which needn't make up its whole outer plane."], "caution": "Some of these results are doubtful; see the notes after them.", "work_of_adhesion_J_per_m2": null, "work_to_part_J_per_m2": 0.82, "work_to_part_before_sides_relax_J_per_m2": 1.0, "work_to_part_by_PET_MAD_J_per_m2": 0.66, "given_back_as_sides_relax_J_per_m2": {"film": 0.02, "ceramic": 0.16}, "contact_angle_degrees": null, "metal_surface_energy_J_per_m2": 0.3, "ceramic_surface_energy_mean_of_both_faces_J_per_m2": 1.56, "first_layer_above_highest_ceramic_atom_angstrom": 3.12, "first_layer_to_nearest_ceramic_atom": {"Sb–Sr": {"least_angstrom": 3.34, "mean_angstrom": 3.44, "film_atoms": 7, "film_atoms_near_the_least": 7, "near_means_within_angstrom": 0.35}, "Sb–O": {"least_angstrom": 3.74, "mean_angstrom": 3.93, "film_atoms": 7, "film_atoms_near_the_least": 6, "near_means_within_angstrom": 0.35}, "Sb–Mo": {"least_angstrom": 5.42, "mean_angstrom": 5.6, "film_atoms": 7, "film_atoms_near_the_least": 6, "near_means_within_angstrom": 0.35}}, "in_the_top_angstrom_of_a_cell_of_the_bare_face": "1 O and 1 Sr", "area_angstrom2": 125.5, "film_principal_strains": [0.0568, 0.046], "angle_as_laid_between_film_shortest_in_plane_bond_and_face_shortest_repeat_degrees": 0.0, "k_mesh": [3, 2, 1], "crystals": ["SrMoO₃ is indexed in Pm-3m, with a = 3.961 Å, as DFT relaxed it. It started from the Materials Project's entry mp-18747, which PET-MAD relaxed first.", "Sb is indexed in R-3m, with a = 4.328 Å, c = 11.344 Å, as DFT relaxed it. It started from the Crystallography Open Database's entry 9009655, which PET-MAD relaxed first."], "structure_relaxed_by_PET_MAD": {"cell_angstrom": [[-7.922, 0.0, 0.0], [-3.961, -15.844, 0.0], [0.0, 0.0, 32.919]], "elements": ["Sr", "Sr", "Sr", "Sr", "Sr", "Sr", "Sr", "Sr", "O", "O", "O", "O", "O", "O", "O", "O", "Mo", "Mo", "Mo", "Mo", "Mo", "Mo", "Mo", "Mo", "O", "O", "O", "O", "O", "O", "O", "O", "O", "O", "O", "O", "O", "O", "O", "O", "Sr", "Sr", "Sr", "Sr", "Sr", "Sr", "Sr", "Sr", "O", "O", "O", "O", "O", "O", "O", "O", "Mo", "Mo", "Mo", "Mo", "Mo", "Mo", "Mo", "Mo", "O", "O", "O", "O", "O", "O", "O", "O", "O", "O", "O", "O", "O", "O", "O", "O", "Sr", "Sr", "Sr", "Sr", "Sr", "Sr", "Sr", "Sr", "O", "O", "O", "O", "O", "O", "O", "O", "Mo", "Mo", "Mo", "Mo", "Mo", "Mo", "Mo", "Mo", "O", "O", "O", "O", "O", "O", "O", "O", "O", "O", "O", "O", "O", "O", "O", "O", "Sb", "Sb", "Sb", "Sb", "Sb", "Sb", "Sb", "Sb", "Sb", "Sb", "Sb", "Sb", "Sb", "Sb", "Sb", "Sb", "Sb", "Sb", "Sb", "Sb", "Sb", "Sb", "Sb", "Sb", "Sb", "Sb", "Sb", "Sb", "Sb", "Sb", "Sb", "Sb", "Sb", "Sb", "Sb", "Sb", "Sb", "Sb", "Sb", "Sb", "Sb", "Sb"], "positions_angstrom": [[-5.986, -13.973, 15.315], [-5.837, -9.965, 15.338], [-6.102, -5.942, 15.371], [-9.948, -13.754, 15.309], [-9.906, -9.892, 15.281], [-1.988, -5.943, 15.279], [-1.99, -1.987, 15.282], [-5.828, -1.933, 15.336], [-8.021, -11.923, 15.339], [-8.017, -7.777, 15.32], [-8.007, -4.118, 15.323], [-3.869, -11.808, 15.318], [-3.863, -8.054, 15.325], [-3.876, -3.815, 15.325], [-7.823, -15.924, 15.318], [-4.069, -15.79, 15.338], [-7.916, -11.881, 13.423], [-7.919, -7.921, 13.403], [-7.92, -3.96, 13.407], [-3.962, -11.881, 13.385], [-3.966, -7.919, 13.419], [-3.966, -3.96, 13.416], [-3.963, 0.002, 13.385], [0.005, 0.001, 13.426], [-5.939, -11.892, 13.458], [-5.942, -7.913, 13.469], [-5.942, -3.963, 13.465], [-9.898, -11.869, 13.318], [-1.98, -7.924, 13.314], [-1.981, -3.954, 13.324], [-1.976, -0.005, 13.313], [-5.94, 0.012, 13.462], [-7.917, -13.866, 13.397], [-7.898, -9.898, 13.454], [-7.91, -5.941, 13.288], [-3.95, -13.859, 13.392], [-3.98, -9.902, 13.317], [-3.963, -5.94, 13.482], [-3.978, -1.978, 13.31], [-7.901, -1.984, 13.465], [-5.945, -13.869, 11.366], [-5.944, -9.903, 11.362], [-5.95, -5.944, 11.369], [-9.907, -13.864, 11.364], [-9.904, -9.902, 11.367], [-1.989, -5.946, 11.37], [-1.981, -1.985, 11.369], [-5.944, -1.984, 11.36], [-7.886, -11.867, 11.42], [-7.886, -7.96, 11.412], [-7.89, -3.914, 11.415], [-3.992, -11.901, 11.403], [-3.997, -7.879, 11.419], [-3.993, -4.001, 11.418], [-3.994, 0.026, 11.403], [0.037, -0.015, 11.421], [-7.922, -11.883, 9.437], [-7.922, -7.922, 9.437], [-7.922, -3.961, 9.437], [-3.961, -11.883, 9.437], [-3.961, -7.922, 9.437], [-3.961, -3.961, 9.437], [-3.961, 0.0, 9.437], [0.0, 0.0, 9.437], [-5.941, -11.883, 9.437], [-5.941, -7.922, 9.437], [-5.941, -3.961, 9.437], [-9.902, -11.883, 9.437], [-1.98, -7.922, 9.437], [-1.98, -3.961, 9.437], [-1.98, 0.0, 9.437], [-5.941, 0.0, 9.437], [-7.922, -13.863, 9.437], [-7.922, -9.902, 9.437], [-7.922, -5.941, 9.437], [-3.961, -13.863, 9.437], [-3.961, -9.902, 9.437], [-3.961, -5.941, 9.437], [-3.961, -1.98, 9.437], [-7.922, -1.98, 9.437], [-5.941, -13.863, 7.331], [-5.941, -9.902, 7.331], [-5.941, -5.942, 7.331], [-9.902, -13.863, 7.331], [-9.902, -9.902, 7.331], [-1.98, -5.942, 7.331], [-1.98, -1.981, 7.331], [-5.941, -1.981, 7.331], [-7.921, -11.883, 7.475], [-7.921, -7.922, 7.475], [-7.921, -3.961, 7.475], [-3.96, -11.883, 7.475], [-3.96, -7.922, 7.475], [-3.96, -3.961, 7.475], [-3.96, -0.0, 7.475], [-7.921, -0.0, 7.475], [-7.921, -11.883, 5.55], [-7.921, -7.922, 5.55], [-7.921, -3.961, 5.55], [-3.96, -11.883, 5.55], [-3.96, -7.922, 5.55], [-3.96, -3.961, 5.55], [-3.96, -0.0, 5.55], [-7.921, -0.0, 5.55], [-5.941, -11.883, 5.5], [-5.941, -7.922, 5.5], [-5.941, -3.962, 5.5], [-9.902, -11.883, 5.5], [-9.902, -7.922, 5.5], [-1.98, -3.962, 5.5], [-1.98, -0.001, 5.5], [-5.941, -0.001, 5.5], [-7.922, -13.864, 5.501], [-7.922, -9.903, 5.501], [-7.922, -5.942, 5.501], [-3.961, -13.864, 5.501], [-3.961, -9.903, 5.501], [-3.96, -5.942, 5.501], [-3.96, -1.981, 5.501], [-7.922, -1.981, 5.501], [-9.901, -10.471, 18.646], [-5.898, -8.217, 18.542], [-9.932, -5.95, 18.668], [-9.875, -15.016, 18.584], [-13.834, -12.726, 18.59], [-9.858, -19.525, 18.538], [-13.86, -17.272, 18.648], [-7.267, -10.454, 19.972], [-11.234, -8.219, 20.011], [-7.27, -5.944, 19.936], [-7.264, -14.982, 19.981], [-11.222, -12.755, 19.986], [-15.197, -19.521, 20.011], [-11.226, -17.282, 19.972], [-12.544, -10.475, 22.128], [-8.583, -8.212, 22.128], [-4.622, -5.948, 22.128], [-12.544, -15.002, 22.128], [-8.583, -12.738, 22.128], [-12.544, -19.529, 22.128], [-8.583, -17.265, 22.128], [-9.903, -10.475, 23.638], [-5.942, -8.212, 23.638], [-9.903, -5.948, 23.638], [-9.903, -15.002, 23.638], [-13.864, -12.738, 23.638], [-9.903, -19.529, 23.638], [-13.864, -17.265, 23.638], [-7.263, -10.475, 25.909], [-11.224, -8.212, 25.909], [-7.263, -5.948, 25.909], [-7.263, -15.002, 25.909], [-11.224, -12.738, 25.909], [-15.185, -19.529, 25.909], [-11.224, -17.265, 25.909], [-12.544, -10.475, 27.419], [-8.583, -8.212, 27.419], [-4.622, -5.948, 27.419], [-12.544, -15.002, 27.419], [-8.583, -12.738, 27.419], [-12.544, -19.529, 27.419], [-8.583, -17.265, 27.419]]}, "structure_relaxed_by_DFT": {"cell_angstrom": [[-7.922, 0.0, 0.0], [-3.961, -15.844, 0.0], [0.0, 0.0, 32.919]], "elements": ["Sr", "Sr", "Sr", "Sr", "Sr", "Sr", "Sr", "Sr", "O", "O", "O", "O", "O", "O", "O", "O", "Mo", "Mo", "Mo", "Mo", "Mo", "Mo", "Mo", "Mo", "O", "O", "O", "O", "O", "O", "O", "O", "O", "O", "O", "O", "O", "O", "O", "O", "Sr", "Sr", "Sr", "Sr", "Sr", "Sr", "Sr", "Sr", "O", "O", "O", "O", "O", "O", "O", "O", "Mo", "Mo", "Mo", "Mo", "Mo", "Mo", "Mo", "Mo", "O", "O", "O", "O", "O", "O", "O", "O", "O", "O", "O", "O", "O", "O", "O", "O", "Sr", "Sr", "Sr", "Sr", "Sr", "Sr", "Sr", "Sr", "O", "O", "O", "O", "O", "O", "O", "O", "Mo", "Mo", "Mo", "Mo", "Mo", "Mo", "Mo", "Mo", "O", "O", "O", "O", "O", "O", "O", "O", "O", "O", "O", "O", "O", "O", "O", "O", "Sb", "Sb", "Sb", "Sb", "Sb", "Sb", "Sb", "Sb", "Sb", "Sb", "Sb", "Sb", "Sb", "Sb", "Sb", "Sb", "Sb", "Sb", "Sb", "Sb", "Sb", "Sb", "Sb", "Sb", "Sb", "Sb", "Sb", "Sb", "Sb", "Sb", "Sb", "Sb", "Sb", "Sb", "Sb", "Sb", "Sb", "Sb", "Sb", "Sb", "Sb", "Sb"], "positions_angstrom": [[-5.962, -13.956, 15.314], [-5.899, -9.986, 15.373], [-6.052, -5.943, 15.411], [-9.923, -13.768, 15.316], [-9.905, -9.86, 15.266], [-1.997, -5.94, 15.248], [-1.982, -2.021, 15.264], [-5.897, -1.897, 15.375], [-7.963, -11.899, 15.334], [-8.009, -7.838, 15.321], [-8.011, -4.045, 15.32], [-3.912, -11.84, 15.322], [-3.87, -7.986, 15.319], [-3.868, -3.896, 15.319], [-7.872, -15.887, 15.322], [-4.004, -15.827, 15.334], [-7.916, -11.882, 13.403], [-7.915, -7.922, 13.393], [-7.914, -3.961, 13.393], [-3.966, -11.882, 13.386], [-3.977, -7.92, 13.402], [-3.977, -3.962, 13.402], [-3.966, -0.0, 13.386], [0.006, -0.0, 13.403], [-5.942, -11.892, 13.39], [-5.945, -7.921, 13.422], [-5.945, -3.961, 13.424], [-9.901, -11.874, 13.324], [-1.985, -7.922, 13.288], [-1.984, -3.96, 13.287], [-1.979, -0.008, 13.322], [-5.942, 0.009, 13.391], [-7.922, -13.866, 13.37], [-7.909, -9.899, 13.394], [-7.913, -5.941, 13.31], [-3.96, -13.861, 13.37], [-3.979, -9.903, 13.328], [-3.977, -5.941, 13.401], [-3.979, -1.979, 13.328], [-7.909, -1.983, 13.394], [-5.941, -13.867, 11.384], [-5.942, -9.902, 11.385], [-5.943, -5.941, 11.387], [-9.902, -13.859, 11.384], [-9.904, -9.897, 11.386], [-1.984, -5.941, 11.388], [-1.982, -1.985, 11.387], [-5.942, -1.98, 11.384], [-7.906, -11.878, 11.388], [-7.892, -7.942, 11.386], [-7.891, -3.941, 11.386], [-3.977, -11.893, 11.383], [-3.995, -7.905, 11.388], [-3.996, -3.978, 11.388], [-3.977, 0.011, 11.383], [0.017, -0.005, 11.388], [-7.922, -11.883, 9.437], [-7.922, -7.922, 9.437], [-7.922, -3.961, 9.437], [-3.961, -11.883, 9.437], [-3.961, -7.922, 9.437], [-3.961, -3.961, 9.437], [-3.961, 0.0, 9.437], [0.0, 0.0, 9.437], [-5.941, -11.883, 9.437], [-5.941, -7.922, 9.437], [-5.941, -3.961, 9.437], [-9.902, -11.883, 9.437], [-1.98, -7.922, 9.437], [-1.98, -3.961, 9.437], [-1.98, 0.0, 9.437], [-5.941, 0.0, 9.437], [-7.922, -13.863, 9.437], [-7.922, -9.902, 9.437], [-7.922, -5.941, 9.437], [-3.961, -13.863, 9.437], [-3.961, -9.902, 9.437], [-3.961, -5.941, 9.437], [-3.961, -1.98, 9.437], [-7.922, -1.98, 9.437], [-5.941, -13.863, 7.331], [-5.941, -9.902, 7.331], [-5.941, -5.942, 7.331], [-9.902, -13.863, 7.331], [-9.902, -9.902, 7.331], [-1.98, -5.942, 7.331], [-1.98, -1.981, 7.331], [-5.941, -1.981, 7.331], [-7.921, -11.883, 7.475], [-7.921, -7.922, 7.475], [-7.921, -3.961, 7.475], [-3.96, -11.883, 7.475], [-3.96, -7.922, 7.475], [-3.96, -3.961, 7.475], [-3.96, -0.0, 7.475], [-7.921, -0.0, 7.475], [-7.921, -11.883, 5.55], [-7.921, -7.922, 5.55], [-7.921, -3.961, 5.55], [-3.96, -11.883, 5.55], [-3.96, -7.922, 5.55], [-3.96, -3.961, 5.55], [-3.96, -0.0, 5.55], [-7.921, -0.0, 5.55], [-5.941, -11.883, 5.5], [-5.941, -7.922, 5.5], [-5.941, -3.962, 5.5], [-9.902, -11.883, 5.5], [-9.902, -7.922, 5.5], [-1.98, -3.962, 5.5], [-1.98, -0.001, 5.5], [-5.941, -0.001, 5.5], [-7.922, -13.864, 5.501], [-7.922, -9.903, 5.501], [-7.922, -5.942, 5.501], [-3.961, -13.864, 5.501], [-3.961, -9.903, 5.501], [-3.96, -5.942, 5.501], [-3.96, -1.981, 5.501], [-7.922, -1.981, 5.501], [-9.896, -10.485, 18.567], [-5.885, -8.2, 18.466], [-9.92, -5.951, 18.585], [-9.865, -15.026, 18.514], [-13.826, -12.718, 18.516], [-9.846, -19.542, 18.465], [-13.858, -17.261, 18.568], [-7.252, -10.448, 19.877], [-11.234, -8.227, 19.921], [-7.258, -5.951, 19.862], [-7.256, -14.974, 19.9], [-11.217, -12.772, 19.901], [-15.195, -19.52, 19.921], [-11.213, -17.298, 19.878], [-12.524, -10.473, 21.987], [-8.563, -8.21, 21.987], [-4.602, -5.946, 21.987], [-12.524, -15.0, 21.987], [-8.563, -12.736, 21.987], [-12.524, -19.526, 21.987], [-8.563, -17.263, 21.987], [-9.884, -10.473, 23.497], [-5.923, -8.21, 23.497], [-9.884, -5.946, 23.497], [-9.884, -15.0, 23.497], [-13.845, -12.736, 23.497], [-9.884, -19.526, 23.497], [-13.845, -17.263, 23.497], [-7.243, -10.473, 25.768], [-11.204, -8.21, 25.768], [-7.243, -5.946, 25.768], [-7.243, -15.0, 25.768], [-11.204, -12.736, 25.768], [-15.165, -19.527, 25.768], [-11.204, -17.263, 25.768], [-12.524, -10.473, 27.278], [-8.563, -8.21, 27.278], [-4.602, -5.946, 27.278], [-12.524, -15.0, 27.278], [-8.563, -12.736, 27.278], [-12.524, -19.526, 27.278], [-8.563, -17.263, 27.278]]}, "notes_on_the_results": {"warnings": ["To fit the cell, the film's area is changed by over 5%, and the work to part is that strained film's."], "why_null": "Values of work_of_adhesion_J_per_m2 and contact_angle_degrees that aren't known to be sound are left out."}, "run_times": ["search of a film's placings with PET-MAD (162 atoms): 165 s on 16 vCPUs (AMD EPYC).", "r²SCAN+rVV10 relaxation of a slab, 5 runs (42 to 162 atoms): 33 to 934 s each on 16 vCPUs (AMD EPYC).", "r²SCAN+rVV10 relaxation of a joined cell (162 atoms): 447 s on 32 vCPUs (Intel Xeon).", "r²SCAN+rVV10 relaxation of a bare slab, 2 runs (120 atoms): 159 to 905 s each on 16 vCPUs (AMD EPYC).", "r²SCAN+rVV10 relaxation of a bare film in the DFT code, 2 runs (42 atoms): 41 to 162 s each on 16 vCPUs (AMD EPYC)."]}